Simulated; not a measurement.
{"formula": "CoGa3", "space_group": "P4_2/mnm", "property": "relaxed structure and ground state", "method": {"name": "r²SCAN+D4", "program": "dft", "in_general": "The crystal is relaxed with density functional theory in a plane-wave PAW code, using r²SCAN+D4, with spin. That is r²SCAN, a meta-GGA functional, with the D4 correction for dispersion forces. DFT starts from a learned potential's guess (PET-MAD or PET-OMat) where that lies near the starting structure, and from the starting structure too where the guess goes far. A few collinear magnetic orders are tried wherever a moment survives, and the relaxation keeps the starting symmetry unless such an order lowers it. All this is at 0 K, for perfectly ordered crystals, without zero-point energy, spin–orbit coupling or a Hubbard U. D4 adds an attraction between pairs of atoms, whose strength goes by their elements, their numbers of neighbours and their estimated charges, and a term for triples. For many elements the pairs' strength can change abruptly with the number of neighbours, which put steps of up to 40 meV per atom in the energies of their measured crystals as we scaled the cells. Such steps turned up with Be, Na, Mg, K, Ca, Cr, Mn, Fe, Co, Ni, Rb, Sr, Tc, Ru, Pd, In, Sn, Cs, Ba, Eu, Re, Os, Tl and Pb, though seldom with some of them. Smaller ones, of up to about 7 meV per atom, also turned up with some of the other elements, most often Mo and W.", "caveats": ["r²SCAN puts the magnetic metals Cr, Fe and Co too low in energy beside many of their compounds, so one that has been made can seem unstable, most of all where that element is among its competing phases. In our tests, the formation energies of CoSb, Co₂P, Zr₂Co, HfCo₂, FeGe, FeSi and Cr₃Si lay about 0.1 to 0.2 eV per atom above measured ones, but those of Pt's alloys with Cr or Fe (CrPt₃, FePt, FePt₃ and Fe₃Pt) lay about as far below."]}, "notes": ["r²SCAN puts the magnetic metals Cr, Fe and Co too low in energy beside many of their compounds, so one that has been made can seem unstable, most of all where that element is among its competing phases. In our tests, the formation energies of CoSb, Co₂P, Zr₂Co, HfCo₂, FeGe, FeSi and Cr₃Si lay about 0.1 to 0.2 eV per atom above measured ones, but those of Pt's alloys with Cr or Fe (CrPt₃, FePt, FePt₃ and Fe₃Pt) lay about as far below.", "The dispersion term of r²SCAN+D4 can change abruptly with an atom's number of neighbours. As we scaled measured crystals' cells, this put steps of up to 9 meV per atom in the energies of some with Co. We didn't check this crystal or its elements' references for such a step. One could make its cell and energy wrong."], "values": {"volume_Å3_per_atom": 15.08, "density_g_per_cm3": 7.38, "formation_energy_eV_per_atom": -0.201, "band_gap_eV": 0.0, "magnetic_order": "none"}, "structure": {"cell": {"a": 6.156, "c": 6.364}, "sites": [["Co", "4f", 0.1554, 0.1554, 0], ["Ga", "4c", 0, 0.5, 0], ["Ga", "8j", 0.3482, 0.3482, 0.2567]], "relaxed_in": "r²SCAN+D4", "starting_structure": "a measured one from the Crystallography Open Database", "before_relaxation": {"space_group": "P4_2/mnm", "cell": {"a": 6.23, "c": 6.431}, "sites": [["Co", "4f", 0.1538, 0.1538, 0], ["Ga", "4c", 0, 0.5, 0], ["Ga", "8j", 0.348, 0.348, 0.2546]]}}, "measured": ["Measured at an unlisted temperature: a = 6.230 Å and c = 6.431 Å (Journal of Solid State Chemistry 164, 100, 2002; COD 1536084). The relaxed volume is 3.4% smaller. In the measured cell, the relaxed fractional coordinates put every atom within 0.02 Å of its measured place."], "notes_on_the_results": {"notes": ["Relaxed CoGa₃: space group P4_2/mnm, 16 atoms in the primitive cell, 15.08 Å³ per atom, 7.38 g/cm³", "Neighbours: Co has 8 Ga (2 at 2.33, 2 at 2.34 and 4 at 2.44 Å) and 1 Co at 2.71 Å. Ga1 has 2 Co at 2.33 Å (180° apart) and 8 Ga (4 at 2.80 and 4 at 2.85 Å). Ga2 has 3 Co (1 at 2.34 and 2 at 2.44 Å) and 5 Ga (1 at 2.64, 2 at 2.80 and 2 at 2.85 Å).", "Formation energy: −0.201 eV per atom, from ferromagnetic fcc Co (space group Fm-3m; r²SCAN+D4 puts this form 26 meV per atom lower than hcp Co) and α-Ga (space group Cmce).", "Magnetism: no moments. No lower state came from starting with parallel or opposed spins.", "Band gap (r²SCAN+D4): none, as the valence and conduction bands overlap, by at least 0.69 eV. The density of states at the Fermi level, averaged over about 0.1 eV, is 0.19 per eV per atom."]}, "run_times": {"this_calculation": ["r²SCAN+D4 single point, 6 runs (16 atoms): from 13 s (128 k-points, light settings) to 35 s (128 k-points, spin-polarised, light settings) on 4 vCPUs (AMD EPYC), summing to 2.5 min.", "r²SCAN+D4 single point, 5 runs (spin-polarised, light settings): from 11 s (16 atoms, 128 k-points) to 27 s (32 atoms, 4×4×4 k-mesh) on 16 vCPUs, summing to 78 s.", "r²SCAN+D4 relaxation (16 atoms, 150 k-points, 5 steps): 6 s on 16 vCPUs (AMD EPYC).", "r²SCAN+D4 single point with band energies, 2 runs (16 atoms, 192 k-points): 14 s (bands at 294 k-points) and 33 s (bands at 100 k-points) on 16 vCPUs (AMD EPYC).", "r²SCAN+D4 single point with band energies, 2 runs (16 atoms, 192 k-points): 15 s (bands at 12 k-points) and 19 s (bands at 29 k-points) on 4 vCPUs (AMD EPYC).", "Together these used 47 vCPU-minutes."]}}